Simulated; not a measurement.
{"formula": "NaBaMoF6", "space_group": "P312", "property": "effective masses", "method": {"name": "r²SCAN+U without spin–orbit coupling or phonons, as the bare bands' conductivity masses, averaged over each edge's carriers at 300 K", "program": "The DFT code and BoltzTraP2 26.3.1"}, "notes": ["A carrier's mass is the harmonic mean over directions.", "The distance to the next band is the least at one k-point, among the states within 0.1 eV of the edge.", "A density-of-states mass is that of one band with both spins which would hold as many carriers.", "The moments are held in their order, which a real crystal may have lost at 300 K. Another order, even of nearly the same energy, can halve or double a heavy mass.", "Values are capped at 50 mₑ. A heavier mass is only rough, and the interpolation's noise can make it far too light.", "These masses can depend strongly on the U, and with the same U two codes differed by a quarter in one of our tests. Real carriers in such a crystal may hop as small polarons, which are left out.", "Coordinates of k are in the reciprocal axes of the conventional cell.", "The remaining notes are on the crystal's structure and ground state.", "The gap in r²SCAN+U may be too narrow, but a U on Mo or W can also open a gap in a crystal that is really a metal.", "r²SCAN+U can choose the wrong magnetic order, or give one to a crystal that really has none."], "caution": "Some of these results are doubtful; see the notes after them.", "values": {"electron_mass_mₑ": 0.57, "electron_masses_by_direction_mₑ": {"in the ab plane": 0.57, "along c": 0.58}, "electron_density_of_states_mass_mₑ": 0.35, "effective_density_of_conduction_states_at_300_K_per_cm3": 5.3e+18, "conduction_bottom_at": "Γ", "distance_to_the_next_conduction_band_of_its_spin_eV": 0.9, "distance_to_the_conduction_bottom_of_the_other_spin_eV": 0.23, "hole_mass_mₑ": "over 50", "hole_masses_by_direction_mₑ": {"in the ab plane": "over 50", "along c": "over 50"}, "hole_density_of_states_mass_mₑ": 28, "effective_density_of_valence_states_at_300_K_per_cm3": 3.7e+21, "valence_top_at": "near k = (0.34, 0.33, 0.38)", "distance_to_the_next_valence_band_of_its_spin_eV": 0.0, "distance_to_the_valence_top_of_the_other_spin_eV": "over 3"}, "structure": {"cell": {"a": 5.726, "c": 5.5}, "sites": [["Na", "1a", 0, 0, 0], ["Ba", "1d", "1/3", "2/3", 0.5], ["Mo", "1e", "2/3", "1/3", 0], ["F", "6l", 0.3609, 0.0409, 0.7893]], "relaxed_in": "r²SCAN+U (U = 2.7 eV on Mo)", "starting_structure": "a calculated one from the Alexandria database"}, "ground_state": {"method": "r²SCAN+U", "program": "dft", "energy_above_hull_meV_per_atom": 8, "magnetic_order": "ferromagnetic", "kind_of_order_is_decided_in_this_method": false}, "notes_on_the_results": {"notes": ["Holes, whose edge lies at a point near k = (0.34, 0.33, 0.38): 82 mₑ in the ab plane and 53 along c, with a harmonic mean of 70. Their density-of-states mass, that of one band with both spins which would hold as many carriers as all their valleys do, is 27.7 mₑ. At the edge's own wavevector, the next band of its spin lies 0.03 eV lower. Among the states within 0.1 eV of the edge, that vertical distance falls to zero. The other spin's edge lies about 3.18 eV lower.", "HSE06 puts the valence top near k = (0, 0, 0.31), so the holes' masses may differ from these.", "The interpolation failed our checks on a uniform k-mesh of 392 points, so these masses are from one of 1,100, with any finer points near the band edges.", "The remaining notes are on the crystal's structure and ground state.", "The magnetic order is undecided, since the lowest states are too close to rank with confidence.", "The gap depends on the order: in r²SCAN+U and on the same k-points, another state, with opposed spins and no net moment, has a gap that is 0.14 eV wider."], "on_the_method": {"known_error": "We have no test on magnets or on bands as narrow as its holes', whose masses depend strongly on the functional and the U, and whose real carriers often hop as small polarons."}}, "run_times": {"this_property": ["r²SCAN+U single point with band energies, 9 runs (9 atoms, 300 k-points, spin-polarised): from 11 s (bands at 52 k-points) to 38 s (bands at 320 k-points) on 16 vCPUs, summing to 3.2 min.", "r²SCAN+U single point with band energies, 3 runs (9 atoms, 300 k-points, spin-polarised): from 20 s to 29 s (both of those: bands at 1 k-point) on 4 vCPUs, summing to 77 s.", "BoltzTraP2, band interpolation and Boltzmann transport, 2 runs (9 atoms, 5 bands): 6 s (110 irreducible k-points) and 10 s (280 irreducible k-points) on 4 vCPUs (Intel Xeon).", "Together these used 57 vCPU-minutes."]}}